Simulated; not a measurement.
{"formula": "IrAu2Zn8", "space_group": "Immm", "property": "optical response and colour of a metal", "method": {"name": "r²SCAN", "program": "dft", "known_error": "In our tests on 21 metals, its reflectance near 633 nm missed the measured one by 4 percentage points in the median, but by 19 to 28 in copper, TiN and AuAl₂, and in an earlier test by 38 in VN."}, "notes": ["The spectrum is that of independent particles, without local fields or spin–orbit coupling. The free electrons' damping isn't calculated, but taken as 0.1 eV. The transitions between bands are smeared by 0.1 eV, and their lifetimes, which would smooth peaks and dips, are left out.", "A reflectance is a flat surface's at normal incidence, and the colour is that of its mirror reflection in daylight. They and ε are means over polarisations. The film is free-standing and has that mean ε, and the sunlight is AM1.5G. The sphere is far smaller than the wavelength, and a value for a range is a mean over photon energy.", "The lowest plasmon is taken as the first energy at which ε₁ rises through zero with an ε₂ under 2, or under 5 if that zero is sharp. The strongest peak of energy loss can lie far higher. Over 8 eV ε₁ often grazes zero, so the plasmon can be many eV wide, and another zero could have counted. Its energy hasn't been tested against measurement."], "values": {"unscreened_plasma_energy_of_free_electrons_eV": 5.57, "least_unscreened_plasma_energy_over_polarisations_eV": 4.11, "polarisation_of_plasmon_and_onset": "along a", "lowest_plasmon_eV": 12.92, "interband_onset_eV": null, "reflectance_percent": {"450 nm": 56, "550 nm": 56, "633 nm": 60, "650 nm": 64}, "permittivity_at_633_nm": {"ε1": -8.4, "ε2": 17}, "interband_ε2": {"0.5 eV": 84, "0.75 eV": 54, "1 eV": 40, "1.25 eV": 31, "1.5 eV": 24, "2 eV": 16, "3 eV": 14, "5 eV": 6.2}, "plasmonic_quality_−ε1/ε2_at_633_nm": 0.51, "colour_CIELAB": {"L*": 80, "a*": 2, "b*": 1, "C*": 2}, "sunlight_absorbed_by_an_opaque_piece_percent": 33, "daylight_through_a_10_nm_film_percent": 26, "width_of_hyperbolic_range_eV": 0.0, "absorption_of_a_small_sphere_in_water_um2_per_um3": {"400 to 700 nm": 17, "700 to 1350 nm": 3.7}, "mean_interband_ε2_from_800_to_2500_nm": 44}, "structure": {"cell": {"a": 4.012, "b": 7.328, "c": 11.335}, "sites": [["Ir", "2a", 0, 0, 0], ["Au", "4i", 0, 0, 0.3188], ["Zn", "4h", 0, 0.2375, 0.5], ["Zn", "4j", 0.5, 0, 0.1564], ["Zn", "8l", 0, 0.2672, 0.1515]], "relaxed_in": "r²SCAN", "starting_structure": "a calculated one from the Alexandria database"}, "ground_state": {"method": "r²SCAN", "program": "dft", "energy_above_hull_meV_per_atom": 5, "magnetic_order": "none"}, "notes_on_the_results": {"notes": ["The free electrons' plasma energy is 5.57 eV (6.4 along a, 5.9 along b and 4.1 along c). The plasmon is given for light polarised along a, where the crystal conducts best. With the transitions between bands, the lowest plasmon lies at 12.92 eV, where that polarisation's ε₁ rises through zero and ε₂, with the free electrons' part, is 1.4.", "For light polarised along a, the ε₂ of the transitions between bands is already over 1 at 0.3 eV, the lowest energy that is looked at, so no onset is given. A clear window, in which it stays under 1 just above the plasmon, is looked for only where the plasmon lies under 5 eV.", "At 633 nm, by axis, ε is −13 + 14i along a, −2.1 + 8.2i along b and −10 + 27i along c. Depending on the polarisation, it reflects 70% along a, 45% along b and 66% along c, a contrast of 25 points.", "The absorption of a small sphere of it in water has no strong, clear peak between 0.5 and 5 eV, but rises to 85 μm² per μm³ by 5 eV. The sphere's plasmon needs ε₁ near −3.5 and a small ε₂.", "From 2.02 eV to 2.35 eV, ε₁ is negative for one polarisation and positive for another. But to count as hyperbolic it has to be larger in size than ε₂ in both, and no such range is 0.05 eV wide. Within that stretch it comes nearest at 2.12 eV, where ε is −8.9 + 12i along a, 3.2 + 13i along b and −8.6 + 22i along c."]}, "run_times": {"this_property": ["r²SCAN single point with independent-particle optics (11 atoms, 384 k-points, 96-point k-mesh for the optics, 134 bands, k·p interpolation between the k-points): 1.8 min on 4 vCPUs (AMD EPYC)."]}}